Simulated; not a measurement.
{"formula": "Ba3Al2MoO8", "space_group": "P-3m1", "property": "magnetic ordering temperature, exchange couplings and magnons", "method": {"name": "r²SCAN+U (U = 2.7 eV on Mo) fit to collinear orders' energies, with a classical Monte Carlo", "program": "The DFT code and UppASD 6.0.2", "known_error": "On oxides and fluorides with a U it was mostly too low, and came within a quarter of the measured ordering temperature for 7 of 9 in our first test but only 1 of 11 in a second, where it gave 0.1 to 2 times the measured one, and it was far too high for a ferromagnetic iodide."}, "notes": ["These values belong to the calculated collinear order, which may well not be the real one, and another order would have others.", "The couplings are from the energies of collinear orders, with the relaxed crystal held. 6 runs were made, in cells of up to 28 atoms. The k-meshes have 24 to 36 points.", "They are fitted to E = −Σ J e·e over pairs of unit vectors, so a positive J favours parallel spins. There are 3 couplings, out to 9.3 Å, which take in those of longer bonds. They have as many terms as there are energies, so nothing tests the fit.", "The model leaves out anisotropy, which can hold a collinear order against a small gain.", "The Curie–Weiss temperature is much rougher than an ordering temperature, and can have the wrong sign where couplings compete.", "A coupling's neighbours are the number of such pairs that an atom of its first site has, on average.", "With the same couplings, quantum spins S would have mean-field and Curie–Weiss temperatures (S + 1)/S times as large as these classical ones.", "With a U the couplings and magnons may still be too strong. Classical spins order too low, which can hide that in the temperature.", "The remaining notes are on the crystal's structure and ground state.", "The gap in r²SCAN+U may be too narrow, but a U on Mo or W can also open a gap in a crystal that is really a metal.", "r²SCAN+U can choose the wrong magnetic order, or give one to a crystal that really has none."], "caution": "Some of these results are doubtful; see the notes after them.", "values": {"neel_temperature_K": null, "mean_field_temperature_K": null, "curie_weiss_temperature_K": -20, "model_keeps_the_order": false, "magnon_bandwidth_meV": null, "mean_spins_with_what_they_induce_μB": {"Mo": 2.0}, "chief_couplings": [{"pair": "Mo–Mo", "distance_Å": 5.68, "neighbours": 6, "spins": "67% opposed", "J_meV": -0.8}, {"pair": "Mo–Mo", "distance_Å": 7.39, "neighbours": 2, "spins": "opposed", "J_meV": -0.14}, {"pair": "Mo–Mo", "distance_Å": 9.32, "neighbours": 12, "spins": "33% opposed", "J_meV": -0.01}]}, "structure": {"cell": {"a": 5.675, "c": 7.39}, "sites": [["Ba", "1a", 0, 0, 0], ["Ba", "2d", "1/3", "2/3", 0.323], ["Al", "2d", "1/3", "2/3", 0.7649], ["Mo", "1b", 0, 0, 0.5], ["O", "2d", "1/3", "2/3", 0.9946], ["O", "6i", 0.1665, 0.8335, 0.668]], "relaxed_in": "r²SCAN+U (U = 2.7 eV on Mo)", "starting_structure": "a calculated one from the Alexandria database"}, "ground_state": {"method": "r²SCAN+U", "program": "dft", "energy_above_hull_meV_per_atom": 81, "magnetic_order": "antiferromagnetic"}, "notes_on_the_results": {"notes": ["All of one atom's couplings add up to: Mo +1.86 meV. In such a sum each counts as positive where it favours this order. In the model, parallel spins lie 3.5 meV per spin above this order, with the structure held.", "Cooled in UppASD, the model ends in a spiral or canted state, 0.39 meV per spin below this order. That gain is 29.7% of the cooled state's energy. In that state the Mo–Mo pairs at 5.68 Å that are parallel in this order have a mean cosine of −0.50, and the Mo–Mo pairs at 5.68 Å that are opposed in this order have a mean cosine of −0.50.", "In a classical Monte Carlo (UppASD) the cooled state orders at 4.8 K, against 10 K in mean field. Since that state isn't the collinear order that was calculated, neither of its temperatures is given as a value."]}, "run_times": {"this_property": ["r²SCAN+U single point, 4 runs (28 atoms, 24 k-points, spin-polarised): 8 to 14 s each on 16 vCPUs (AMD EPYC), summing to 43 s.", "r²SCAN+U single point, 2 runs (28 atoms, 36 k-points, spin-polarised): 24 to 30 s each on 4 vCPUs (AMD EPYC).", "UppASD, classical Heisenberg Monte Carlo temperature scan with the model's ground state (2 spins and 20 couplings per cell, supercells of some thousands of spins): 32 s on 16 vCPUs (AMD EPYC).", "Together these used 24 vCPU-minutes."]}}